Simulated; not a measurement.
{"series": "dissociative adsorption, as the face changes (reaction: H₂O(g) → OH* + H*; crystal: AlN; cover of the other sites: none)", "what_changes": "the face", "about": "These values are gathered from the members' own records, and the series may have further members that aren't given here. A pair of members is compared in the methods that have both. The methods disagree on it if two put it in opposite orders, each by more than any stated margin, and it's otherwise too close to tell if one is within that margin. Signs are counted likewise. A percentage is null where the mean size is within the margin. Agreement between methods doesn't show that they're right.", "quantities": [{"quantity": "the adsorption energy, in eV", "methods_and_checks": ["Plane-wave PAW DFT on slabs in the DFT code, with no zero-point terms. A learned potential proposed the structures, r²SCAN+rVV10 converged them, and any other method is a single point on those. This sort of step missed our check against measurements. Against 3 measured activation energies of hydrides' and HCl's sticking on Si(001) and Ge(001), with zero-point terms added and the lowest of our mechanisms for each, r²SCAN+rVV10 was off by 0.33 eV on average (98% of their mean size), and too low in each. On the same structures the error was 0.26 eV (77%) in HSE06-D3(BJ), 0.21 eV (62%) in rev-vdW-DF2, 0.19 eV (57%) in RPBE. An apparent activation energy of sticking is only a rough measure of the saddle's energy from the gas. RPBE has no dispersion term, so can put a state that dispersion binds, as it does a large adsorbed molecule, far too high. The methods' agreement is therefore also counted without it."], "members": [{"member": "(000-1)-2×2 with metal adatoms, at an adatom and the nearest rest atom (bare Al and bare N)", "r²SCAN+rVV10": -1.51, "HSE06-D3(BJ)": -1.49, "rev-vdW-DF2": -1.31, "RPBE": -1.01, "ωB97M-V": -1.52}, {"member": "(11-20), at two bonded surface atoms (bare Al and bare N)", "r²SCAN+rVV10": -1.97, "HSE06-D3(BJ)": -1.92, "rev-vdW-DF2": -1.82, "RPBE": -1.34, "ωB97M-V": -1.87}], "agreement": {"margin": 0.03, "all methods but RPBE": {"on_each_member's_sign": {"agree": 2, "disagree": 0}, "on_each_pair's_order": {"agree": 1, "disagree": 0}}, "all methods": {"on_each_member's_sign": {"agree": 2, "disagree": 0}, "on_each_pair's_order": {"agree": 1, "disagree": 0}}, "HSE06-D3(BJ) against r²SCAN+rVV10": {"on_each_member's_sign": {"agree": 2, "disagree": 0}, "on_each_pair's_order": {"agree": 1, "disagree": 0}, "mean_difference": 0.035, "mean_absolute_difference_as_percent_of_the_mean_size": 2.0, "mean_absolute_difference_in_changes_between_members_as_percent_of_their_mean_size": 6.5}, "rev-vdW-DF2 against r²SCAN+rVV10": {"on_each_member's_sign": {"agree": 2, "disagree": 0}, "on_each_pair's_order": {"agree": 1, "disagree": 0}, "mean_difference": 0.175, "mean_absolute_difference_as_percent_of_the_mean_size": 10.1, "mean_absolute_difference_in_changes_between_members_as_percent_of_their_mean_size": 10.9}, "ωB97M-V against r²SCAN+rVV10": {"on_each_member's_sign": {"agree": 2, "disagree": 0}, "on_each_pair's_order": {"agree": 1, "disagree": 0}, "mean_difference": 0.045, "mean_absolute_difference_as_percent_of_the_mean_size": 3.2, "mean_absolute_difference_in_changes_between_members_as_percent_of_their_mean_size": 23.9}, "RPBE against r²SCAN+rVV10": {"on_each_member's_sign": {"agree": 2, "disagree": 0}, "on_each_pair's_order": {"agree": 1, "disagree": 0}, "mean_difference": 0.565, "mean_absolute_difference_as_percent_of_the_mean_size": 32.5, "mean_absolute_difference_in_changes_between_members_as_percent_of_their_mean_size": 28.3}}}, {"quantity": "the reaction energy, in eV", "methods_and_checks": ["Plane-wave PAW DFT on slabs in the DFT code, with no zero-point terms. A learned potential proposed the structures, r²SCAN+rVV10 converged them, and any other method is a single point on those. This sort of step missed our check against measurements. Against 3 measured activation energies of hydrides' and HCl's sticking on Si(001) and Ge(001), with zero-point terms added and the lowest of our mechanisms for each, r²SCAN+rVV10 was off by 0.33 eV on average (98% of their mean size), and too low in each. On the same structures the error was 0.26 eV (77%) in HSE06-D3(BJ), 0.21 eV (62%) in rev-vdW-DF2, 0.19 eV (57%) in RPBE. An apparent activation energy of sticking is only a rough measure of the saddle's energy from the gas. RPBE has no dispersion term, so can put a state that dispersion binds, as it does a large adsorbed molecule, far too high. The methods' agreement is therefore also counted without it."], "members": [{"member": "(000-1)-2×2 with metal adatoms, at an adatom and the nearest rest atom (bare Al and bare N)", "r²SCAN+rVV10": -3.79, "HSE06-D3(BJ)": -3.81, "rev-vdW-DF2": -3.54, "RPBE": -3.33, "ωB97M-V": -3.85}, {"member": "(10-10), at two bonded surface atoms (bare Al and bare N)", "note": "Its own record lists a doubt.", "r²SCAN+rVV10": -3.19, "HSE06-D3(BJ)": -3.14, "rev-vdW-DF2": -2.95, "RPBE": -2.59, "ωB97M-V": -3.16}, {"member": "(11-20), at two bonded surface atoms (bare Al and bare N)", "r²SCAN+rVV10": -2.24, "HSE06-D3(BJ)": -2.18, "rev-vdW-DF2": -2.04, "RPBE": -1.65, "ωB97M-V": -2.19}], "agreement": {"margin": 0.03, "all methods but RPBE": {"on_each_member's_sign": {"agree": 3, "disagree": 0}, "on_each_pair's_order": {"agree": 3, "disagree": 0}}, "all methods": {"on_each_member's_sign": {"agree": 3, "disagree": 0}, "on_each_pair's_order": {"agree": 3, "disagree": 0}}, "HSE06-D3(BJ) against r²SCAN+rVV10": {"on_each_member's_sign": {"agree": 3, "disagree": 0}, "on_each_pair's_order": {"agree": 3, "disagree": 0}, "mean_difference": 0.03, "mean_absolute_difference_as_percent_of_the_mean_size": 1.4, "mean_absolute_difference_in_changes_between_members_as_percent_of_their_mean_size": 5.2}, "rev-vdW-DF2 against r²SCAN+rVV10": {"on_each_member's_sign": {"agree": 3, "disagree": 0}, "on_each_pair's_order": {"agree": 3, "disagree": 0}, "mean_difference": 0.23, "mean_absolute_difference_as_percent_of_the_mean_size": 7.5, "mean_absolute_difference_in_changes_between_members_as_percent_of_their_mean_size": 3.2}, "ωB97M-V against r²SCAN+rVV10": {"on_each_member's_sign": {"agree": 3, "disagree": 0}, "on_each_pair's_order": {"agree": 3, "disagree": 0}, "mean_difference": 0.00667, "mean_absolute_difference_as_percent_of_the_mean_size": 1.5, "mean_absolute_difference_in_changes_between_members_as_percent_of_their_mean_size": 7.1}, "RPBE against r²SCAN+rVV10": {"on_each_member's_sign": {"agree": 3, "disagree": 0}, "on_each_pair's_order": {"agree": 3, "disagree": 0}, "mean_difference": 0.55, "mean_absolute_difference_as_percent_of_the_mean_size": 17.9, "mean_absolute_difference_in_changes_between_members_as_percent_of_their_mean_size": 9.0}}}]}